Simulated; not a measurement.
{"formula": "ZrTiCr4", "space_group": "F-43m", "property": "magnetic ground state among collinear orders", "method": {"name": "r²SCAN", "program": "dft", "known_error": "On metals of V to Ni other than oxides and halides in our tests, it told rightly whether a magnet has a net moment or is an antiferromagnet in 82 of 96, made strong magnets' net moments 14% too large on average, and gave moments to 13 of 22 that have no magnetic order. Its competing phases and elements may have used any of our builds. Put on one zero, their energies agreed within 0.13 meV per atom in nine of ten, but about one magnetic run in fifty ended in another state."}, "notes": ["The moments are spins alone, and a site's is that within a sphere whose radius is about 0.4 of its atom's shortest bond.", "r²SCAN puts the magnetic metals Cr, Fe and Co too low in energy beside many of their compounds, so one that has been made can seem unstable, most of all where that element is among its competing phases.", "Plain r²SCAN's moments in the antiferromagnetic metals that we tested were about right where the measured ones are large, but 1 to 2 μB too high where those are about 2 μB or less. Plain r²SCAN also gives moments, small or large, to many metals that have no magnetic order."], "caution": "Some of these results are doubtful; see the notes after them.", "structure": {"cell": {"a": 7.118}, "sites": [["Zr", "4a", 0, 0, 0], ["Ti", "4c", 0.25, 0.25, 0.25], ["Cr", "16e", 0.6248, 0.6248, 0.6248]], "relaxed_in": "r²SCAN", "starting_structure": "a calculated one from the Alexandria database"}, "values": {"magnetic_order": "antiferromagnetic", "kind_of_order_is_decided_in_this_method": true, "net_moment_μB_per_formula_unit": 0.0, "site_moments_μB": {"Cr": [1.9, -1.9]}, "list_of_orders": [{"order": "the ground state's order (spins opposed in 2/3 of the Cr–Cr pairs at 2.52 Å, 1/3 at 4.36 Å and 2/3 at 5.03 Å)", "energy_meV_per_magnetic_atom": -41}, {"order": "spins opposed in 2/3 of the Cr–Cr pairs at 2.52 Å, 2/3 at 4.36 Å and none at 5.03 Å (1.5 μB on Cr)", "energy_meV_per_magnetic_atom": -23}, {"order": "spins opposed in half of the Cr–Cr pairs at 5.03 Å (0.5 μB on only 1/4 of the Cr)", "energy_meV_per_magnetic_atom": -0.1}, {"order": "no moments", "energy_meV_per_magnetic_atom": 0}]}, "ground_state": {"method": "r²SCAN", "program": "dft", "energy_above_hull_meV_per_atom": 142}, "notes_on_the_results": {"notes": ["By their coarse meshes of k-points, the list's energies can be several meV off.", "Spins are opposed in 2/3 of the Cr–Cr pairs at 2.52 Å.", "This is the lowest state found from 20 collinear starts. The list's distances and energies, per Cr, are from rougher runs with fewer k-points, on one structure close to the final one. With the two compared states relaxed and with the full k-points, this state lies 5.4 meV per Cr below the state without moments.", "In its magnetic order, a distortion strains the crystal by up to 2.7% and shifts atoms by up to 0.02 Å, which is averaged out in the structure that is given."]}}